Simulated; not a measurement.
{"material": "amorphous Fe₈₀B₁₂Ge₈", "nominal_atomic_percent": {"B": 12.0, "Fe": 80.0, "Ge": 8.0}, "how_its_cells_were_made": "The learned potential PET-OMat-S 1.0 cooled 4 melts of about 100 atoms (starting temperature 2600 to 2900 K) at 72 to 78 K/ps, with its pressure corrected to DFT's, to 45% of their starting temperature, and then to 300 K in a few ps. VASP, in r²SCAN at one k-point, with collinear spin from a ferromagnetic start, then relaxed each glass's atoms and volume at 0 K. So fast a quench leaves more disorder than a real glass has, and the composition may really crystallise or unmix.", "cell": "Number 3 of 4. One cell's values scatter about the glass's.", "atoms_in_the_cell": {"B": 12, "Fe": 80, "Ge": 8}, "structure": {"method": "A learned potential's quench, relaxed in r²SCAN by VASP.", "cubic_cell_side_angstrom": 10.457, "positions_angstrom": {"B": [[7.3, 6.94, 9.46], [1.27, 0.44, 9.49], [3.03, 4.41, 3.43], [6.14, 9.63, 8.62], [5.29, 2.0, 9.0], [7.53, 3.85, 6.31], [9.24, 8.93, 8.99], [9.82, 6.91, 1.51], [2.47, 5.71, 0.25], [9.23, 2.01, 3.57], [3.84, 2.15, 6.69], [0.26, 3.5, 0.08]], "Fe": [[4.95, 5.57, 4.1], [6.08, 2.4, 6.82], [8.59, 2.26, 7.73], [5.32, 1.55, 2.42], [4.38, 5.0, 10.28], [1.51, 10.4, 7.41], [1.34, 1.84, 0.54], [6.27, 7.59, 6.01], [6.65, 7.45, 3.55], [5.63, 6.23, 8.38], [6.86, 5.23, 0.04], [1.18, 3.41, 4.4], [8.03, 9.21, 2.64], [4.32, 7.91, 3.74], [0.77, 8.9, 9.25], [9.64, 8.88, 0.71], [3.88, 3.56, 5.19], [8.18, 2.02, 5.38], [5.16, 0.21, 10.13], [4.83, 3.99, 2.2], [7.14, 0.97, 8.92], [0.91, 5.44, 7.11], [9.8, 4.56, 8.95], [4.69, 0.5, 7.61], [7.56, 8.32, 7.95], [5.6, 8.02, 10.09], [10.25, 8.63, 3.07], [3.43, 7.21, 9.75], [7.53, 5.67, 5.13], [3.03, 2.27, 3.14], [8.13, 5.9, 7.46], [9.01, 4.09, 4.02], [1.25, 9.99, 1.08], [5.76, 9.3, 1.89], [7.7, 2.9, 2.22], [0.56, 5.39, 0.63], [9.61, 4.05, 6.47], [10.45, 3.09, 2.21], [3.56, 8.57, 1.34], [4.32, 3.56, 8.15], [6.35, 3.39, 4.39], [9.35, 10.22, 7.25], [7.63, 7.24, 1.21], [2.26, 3.96, 1.49], [8.95, 4.86, 1.3], [6.89, 10.33, 6.58], [10.13, 7.82, 7.31], [5.68, 4.87, 6.45], [1.32, 7.56, 0.95], [3.23, 5.62, 7.76], [0.66, 5.63, 3.01], [9.32, 0.03, 4.53], [8.79, 2.67, 10.39], [2.48, 1.17, 5.45], [3.88, 2.6, 0.24], [2.23, 5.62, 4.99], [5.2, 6.66, 1.65], [8.86, 6.65, 3.29], [4.65, 8.5, 7.87], [0.8, 9.22, 5.44], [9.33, 6.93, 9.78], [9.63, 0.45, 9.72], [1.22, 6.54, 9.13], [3.01, 6.12, 2.24], [3.05, 9.61, 9.5], [7.31, 0.89, 3.51], [6.21, 2.83, 0.2], [8.5, 8.32, 5.29], [0.42, 2.3, 8.67], [3.54, 10.23, 3.55], [2.22, 7.96, 7.37], [2.0, 3.27, 6.9], [6.93, 3.85, 8.54], [6.01, 9.59, 4.39], [2.06, 4.05, 9.38], [7.55, 9.24, 10.19], [2.91, 1.6, 8.78], [3.82, 9.43, 5.82], [5.0, 1.26, 4.98], [9.58, 0.7, 1.89]], "Ge": [[7.29, 0.77, 1.0], [4.04, 6.91, 5.99], [2.02, 8.09, 3.37], [10.12, 6.29, 5.26], [0.11, 1.71, 6.17], [6.96, 5.18, 2.69], [3.4, 0.53, 1.26], [1.05, 0.72, 3.39]]}}, "density": {"method": "The volume that VASP's r²SCAN gave after the learned potential's quench.", "known_error": "Against 31 measured amorphous metals it was 3% high on average, and its root-mean-square error in a change was 9%.", "g_per_cm3": 7.52}}